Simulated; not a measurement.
{"material": "amorphous Al₅₄Si₄₆ oxynitride with 14% N", "family": "silicate glasses and oxynitrides", "design": {"base": "Si", "second": "Al", "second_percent": 54, "third": null, "third_percent": 0, "fourth": null, "fourth_percent": 0, "nitrogen": 14}, "nominal_atomic_percent": {"Al": 20.64, "N": 8.65, "O": 53.14, "Si": 17.58}, "method": "One cell of this glass, which learned potentials quenched from the melt and DFT then relaxed. One cell's values scatter about the glass's. Springs kept the hot anions from pairing. So fast a quench leaves more disorder than a real glass has, and the composition may really crystallise or unmix. VASP then calculated the cells in r²SCAN+rVV10 at one k-point, without spin. A cell counts as relaxed if no force is over 0.15 eV/Å. A learned potential proposes how the ions follow a strain or a field, and directions in which it slides are pinned. That can leave one cell's modulus a fifth too high. The moduli are Voigt's averages, an upper bound. Neighbours are counted within 1.32 times the cation's usual distance to its three nearest anions, and their means are over the cations. The mean bond length averages each kind of bond's median. The formation energy is from the elements' crystals and molecules, whose runs had their own cutoff and k-meshes, with no correction. The electrons' responses are plain r²SCAN's. The spectrum is of independent electrons on a finer mesh, with the empty bands raised by HSE06's shift. Tauc's line is fitted where α is 30,000 to 200,000 per cm, and no gap is given where it ends well below the cells' lowest transitions. The index is at 633 nm, from ε∞ in a finite field, with that spectrum's dispersion.", "check_against_measurements": {"summary": "Against measurements on dense films and bulk glasses of oxides and oxynitrides, this method's mean error, and its root-mean-square error in a change, were: density 1% low and 5% (45 cases); Young's modulus 18% low and 21% (29 cases); index 1% high and 3% (34 cases); dielectric constant κ 3% low and 37% (76 cases); Tauc gap 13% low and 23% (31 cases, and 1 with no value). Over amorphous materials of all sorts, they were 1% high and 2% for 50 bond lengths, and 1% high and 13% for 53 coordination numbers. No formation energy or thermal conductivity was compared.", "properties": {"density": {"bar": "met", "least_change_taken_as_resolved": "12%"}, "Young's modulus": {"bar": "missed, with an error in a change of 21% (23% among films), against a bar of 11% and 64% for predicting no change", "least_change_taken_as_resolved": "26%"}, "refractive index": {"bar": "missed, with an error in a change of 4.1% among films, against a bar of 3.5% and 19% for predicting no change", "least_change_taken_as_resolved": "7%"}, "dielectric constant κ": {"bar": "missed, with an error in a change of 37% (45% among films), against a bar of 15% and 90% for predicting no change", "least_change_taken_as_resolved": "57%"}, "Tauc gap": {"bar": "missed, with an error in a change of 23%, against a bar of 9% and 39% for predicting no change", "least_change_taken_as_resolved": "26%"}, "mean bond length": {"bar": "missed, with an error in a change of 2.7% among films, against a bar of 2% and 22% for predicting no change", "least_change_taken_as_resolved": "4%"}, "mean coordination number": {"bar": "missed, with an error in a change of 13% (15% among films), against a bar of 10% and 69% for predicting no change", "least_change_taken_as_resolved": "17%"}}}, "atoms_in_the_cell": {"Al": 21, "N": 9, "O": 54, "Si": 18}, "density_g_per_cm3": 2.566, "youngs_modulus_gpa": 94.998, "mean_coordination": 4.026, "mean_bond_length_angstrom": 1.733, "formation_energy_ev_per_atom": -2.734, "static_dielectric_constant": 5.743, "refractive_index": 1.607, "tauc_gap_ev": 5.772, "bulk_modulus_gpa": 73.983, "shear_modulus_gpa": 36.936, "electronic_dielectric_constant": 2.543, "hse06_gap_between_levels_at_gamma_ev": 4.896, "failures": [], "structure_from_the_learned_potential": {"cubic_cell_side_angstrom": 11.02, "positions_angstrom": {"Al": [[8.89, 7.095, 2.516], [2.564, 4.19, 0.088], [1.23, 6.369, 9.219], [10.965, 8.485, 10.997], [7.399, 1.341, 9.126], [0.996, 8.758, 5.594], [4.524, 5.052, 4.897], [6.242, 8.982, 8.75], [10.734, 9.31, 2.409], [2.678, 1.242, 7.113], [8.761, 9.435, 8.799], [2.268, 9.944, 0.034], [4.283, 1.456, 0.108], [8.806, 6.703, 9.332], [5.945, 2.545, 4.829], [1.958, 3.08, 4.649], [2.415, 6.082, 6.191], [6.555, 4.292, 7.425], [9.959, 4.391, 4.138], [9.019, 8.761, 4.834], [2.296, 7.078, 1.128]], "N": [[3.321, 5.61, 0.846], [10.337, 1.952, 1.636], [8.104, 5.34, 7.514], [10.487, 3.337, 8.07], [3.29, 8.568, 0.652], [2.003, 1.818, 3.247], [10.845, 8.702, 4.138], [7.76, 7.932, 8.278], [1.147, 0.847, 8.066]], "O": [[10.146, 6.088, 3.596], [4.109, 6.594, 5.834], [2.109, 6.468, 7.805], [3.978, 10.862, 3.581], [2.49, 9.109, 4.89], [4.704, 5.423, 3.252], [2.792, 4.565, 5.274], [1.457, 4.592, 9.697], [8.67, 1.598, 10.292], [1.085, 9.558, 9.722], [0.667, 9.283, 7.16], [7.945, 3.43, 0.914], [7.973, 5.834, 1.882], [8.105, 8.209, 3.509], [5.487, 7.167, 1.441], [5.701, 1.782, 9.732], [3.851, 2.295, 7.811], [5.836, 4.715, 0.844], [10.146, 3.814, 10.727], [1.399, 2.36, 6.177], [1.116, 7.138, 10.773], [0.867, 9.623, 1.125], [9.963, 10.593, 8.621], [8.579, 10.23, 5.668], [9.773, 1.393, 6.576], [10.11, 7.88, 1.499], [9.562, 4.002, 5.75], [10.465, 5.86, 9.072], [4.396, 1.677, 1.786], [1.479, 3.336, 1.065], [5.758, 4.073, 5.821], [6.536, 7.001, 6.011], [7.271, 10.549, 8.807], [9.18, 7.476, 6.033], [3.266, 0.225, 10.617], [9.474, 10.396, 2.073], [3.533, 0.072, 6.211], [7.875, 5.633, 10.295], [6.22, 3.167, 3.232], [7.299, 1.557, 5.368], [7.812, 1.332, 2.243], [3.707, 3.027, 10.382], [1.507, 6.978, 2.674], [9.666, 1.036, 4.114], [5.82, 8.877, 10.431], [7.718, 2.861, 7.821], [1.094, 6.863, 5.328], [0.497, 3.681, 3.638], [4.19, 2.277, 4.498], [5.005, 8.442, 7.687], [5.038, 9.075, 5.171], [8.769, 3.609, 3.273], [5.366, 4.278, 8.652], [9.566, 8.263, 9.943]], "Si": [[3.648, 1.386, 3.183], [7.929, 6.948, 6.858], [9.038, 3.878, 7.243], [0.821, 2.613, 2.305], [0.507, 10.326, 8.38], [9.341, 0.857, 2.546], [0.132, 1.939, 7.237], [4.64, 2.919, 9.028], [5.155, 7.849, 6.201], [7.585, 2.912, 2.534], [9.363, 2.562, 0.337], [7.398, 5.052, 0.655], [0.428, 7.076, 3.824], [4.78, 5.659, 1.672], [10.887, 4.268, 9.397], [8.74, 0.788, 5.443], [4.858, 8.262, 0.485], [3.749, 10.072, 4.984]]}}, "structure_relaxed_by_dft": {"cubic_cell_side_angstrom": 11.01, "positions_angstrom": {"Al": [[8.885, 7.082, 2.52], [2.554, 4.178, 0.082], [1.228, 6.371, 9.213], [10.956, 8.483, 10.994], [7.395, 1.344, 9.099], [0.998, 8.733, 5.604], [4.521, 5.05, 4.888], [6.232, 8.983, 8.733], [10.72, 9.31, 2.411], [2.684, 1.248, 7.106], [8.748, 9.43, 8.799], [2.26, 9.942, 0.035], [4.29, 1.458, 0.098], [8.803, 6.713, 9.34], [5.915, 2.536, 4.828], [1.994, 3.057, 4.631], [2.418, 6.066, 6.184], [6.552, 4.283, 7.412], [9.971, 4.379, 4.127], [9.019, 8.746, 4.842], [2.294, 7.07, 1.127]], "N": [[3.316, 5.604, 0.829], [10.314, 1.95, 1.632], [8.099, 5.317, 7.482], [10.486, 3.328, 8.074], [3.282, 8.567, 0.659], [1.989, 1.783, 3.231], [10.845, 8.691, 4.139], [7.753, 7.921, 8.272], [1.151, 0.837, 8.05]], "O": [[10.141, 6.079, 3.586], [4.106, 6.588, 5.824], [2.107, 6.466, 7.795], [3.978, 10.84, 3.583], [2.506, 9.09, 4.932], [4.708, 5.434, 3.247], [2.796, 4.561, 5.258], [1.45, 4.597, 9.695], [8.649, 1.603, 10.281], [1.077, 9.547, 9.721], [0.645, 9.261, 7.163], [7.931, 3.431, 0.919], [7.971, 5.84, 1.855], [8.1, 8.181, 3.53], [5.483, 7.156, 1.421], [5.698, 1.785, 9.722], [3.846, 2.316, 7.8], [5.826, 4.699, 0.84], [10.122, 3.829, 10.726], [1.408, 2.356, 6.163], [1.107, 7.131, 10.773], [0.861, 9.634, 1.133], [9.946, 10.593, 8.623], [8.582, 10.218, 5.67], [9.76, 1.404, 6.571], [10.103, 7.877, 1.509], [9.62, 4.01, 5.751], [10.448, 5.865, 9.062], [4.405, 1.666, 1.78], [1.476, 3.311, 1.05], [5.738, 4.061, 5.818], [6.54, 6.988, 6.005], [7.258, 10.543, 8.787], [9.19, 7.469, 6.043], [3.248, 0.239, 10.607], [9.446, 10.383, 2.094], [3.563, 0.081, 6.217], [7.862, 5.61, 10.261], [6.195, 3.173, 3.236], [7.278, 1.554, 5.362], [7.791, 1.34, 2.248], [3.706, 3.027, 10.374], [1.513, 6.976, 2.671], [9.648, 1.052, 4.115], [5.812, 8.879, 10.415], [7.71, 2.845, 7.816], [1.097, 6.848, 5.322], [0.512, 3.674, 3.621], [4.154, 2.28, 4.484], [4.996, 8.423, 7.675], [5.059, 9.066, 5.159], [8.744, 3.623, 3.287], [5.37, 4.294, 8.651], [9.553, 8.267, 9.95]], "Si": [[3.635, 1.365, 3.165], [7.933, 6.931, 6.856], [9.044, 3.866, 7.229], [0.818, 2.599, 2.297], [0.5, 10.319, 8.378], [9.321, 0.863, 2.547], [0.14, 1.937, 7.229], [4.64, 2.931, 9.02], [5.159, 7.834, 6.187], [7.565, 2.921, 2.541], [9.345, 2.565, 0.335], [7.385, 5.047, 0.639], [0.431, 7.069, 3.818], [4.77, 5.65, 1.662], [10.87, 4.272, 9.395], [8.725, 0.791, 5.443], [4.849, 8.263, 0.479], [3.765, 10.06, 4.994]]}}, "run_times": ["melt and quench on the learned potential PET-MAD-S 1.6 (with VASP's single points, to correct its pressure), 6 runs (97 to 102 atoms): 3,414 to 7,618 s each on 4 vCPUs (AMD EPYC, Intel Xeon).", "r²SCAN+rVV10 relaxation in VASP, 6 runs (97 to 102 atoms): 201 to 536 s each on 16 vCPUs (AMD EPYC, Intel Xeon).", "r²SCAN response to a field in VASP, 4 runs (97 to 102 atoms): 532 to 1,075 s each on 16 vCPUs (AMD EPYC, Intel Xeon).", "r²SCAN+rVV10 force constants in VASP, 4 runs (97 to 102 atoms): 427 to 621 s each on 16 vCPUs (AMD EPYC, Intel Xeon).", "r²SCAN+rVV10 elastic constants in VASP, 6 runs (97 to 102 atoms): 605 to 947 s each on 16 vCPUs (AMD EPYC, Intel Xeon).", "HSE06 levels in VASP, 4 runs (97 to 102 atoms): 84 to 169 s each on 16 vCPUs (AMD EPYC).", "r²SCAN optical spectrum in VASP, 4 runs (97 to 102 atoms): 330 to 715 s each on 16 vCPUs (AMD EPYC, Intel Xeon)."]}